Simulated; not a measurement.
{"formula": "SrLaZn4", "space_group": "P6/mmm", "property": "optical response and colour of a metal", "method": {"name": "r²SCAN", "program": "dft", "known_error": "In our tests on 21 metals, its reflectance near 633 nm missed the measured one by 4 percentage points in the median, but by 19 to 28 in copper, TiN and AuAl₂, and in an earlier test by 38 in VN."}, "notes": ["The spectrum is that of independent particles, without local fields or spin–orbit coupling. The free electrons' damping isn't calculated, but taken as 0.1 eV. The transitions between bands are smeared by 0.1 eV, and their lifetimes, which would smooth peaks and dips, are left out.", "A reflectance is a flat surface's at normal incidence, and the colour is that of its mirror reflection in daylight. They and ε are means over polarisations. The film is free-standing and has that mean ε, and the sunlight is AM1.5G. The sphere is far smaller than the wavelength, and a value for a range is a mean over photon energy.", "r²SCAN misplaces the f levels of La, so the transitions from or to them are unreliable.", "The lowest plasmon is taken as the first energy at which ε₁ rises through zero with an ε₂ under 2, or under 5 if that zero is sharp. The strongest peak of energy loss can lie far higher. Over 8 eV ε₁ often grazes zero, so the plasmon can be many eV wide, and another zero could have counted. Its energy hasn't been tested against measurement."], "caution": "The crystal's structure or ground state is in some doubt; see the notes after the results.", "structure": {"cell": {"a": 4.633, "c": 7.726}, "sites": [["Sr", "1a", 0, 0, 0], ["La", "1b", 0, 0, 0.5], ["Zn", "4h", "1/3", "2/3", 0.2831]], "relaxed_in": "r²SCAN", "starting_structure": "a guess, made by putting other elements into another crystal's structure, and relaxing or resizing it with learned potentials"}, "values": {"unscreened_plasma_energy_of_free_electrons_eV": 3.99, "least_unscreened_plasma_energy_over_polarisations_eV": 2.85, "polarisation_of_plasmon_and_onset": "across c", "lowest_plasmon_eV": 11.71, "interband_onset_eV": null, "reflectance_percent": {"450 nm": 54, "550 nm": 56, "633 nm": 57, "650 nm": 56}, "permittivity_at_633_nm": {"ε1": -5.3, "ε2": 16}, "interband_ε2": {"0.5 eV": 43, "0.75 eV": 42, "1 eV": 32, "1.25 eV": 21, "1.5 eV": 17, "2 eV": 15, "3 eV": 6.9, "5 eV": 7.0}, "plasmonic_quality_−ε1/ε2_at_633_nm": 0.33, "colour_CIELAB": {"L*": 79, "a*": 1, "b*": 2, "C*": 2}, "sunlight_absorbed_by_an_opaque_piece_percent": 40, "daylight_through_a_10_nm_film_percent": 33, "width_of_hyperbolic_range_eV": 0.0, "absorption_of_a_small_sphere_in_water_um2_per_um3": {"400 to 700 nm": 26, "700 to 1350 nm": 6.8}, "mean_interband_ε2_from_800_to_2500_nm": 31}, "ground_state": {"method": "r²SCAN", "program": "dft", "energy_above_hull_meV_per_atom": 0, "magnetic_order": "none"}, "notes_on_the_results": {"notes": ["The free electrons' plasma energy is 3.99 eV (4.5 across c and 2.8 along c). The plasmon is given for light polarised across c, where the crystal conducts best. That polarisation's ε₁ first rises through zero at 3.36 eV, but with an ε₂ of 5.9 that is too damped to count as a plasmon. The lowest zero that is sharp, or has little loss, is the plasmon at 11.71 eV.", "For light polarised across c, the ε₂ of the transitions between bands is already over 1 at 0.3 eV, the lowest energy that is looked at, so no onset is given. A clear window, in which it stays under 1 just above the plasmon, is looked for only where the plasmon lies under 5 eV.", "At 633 nm, by axis, ε is −7.4 + 18i across c and −0.94 + 13i along c. Depending on the polarisation, it reflects 61% across c and 48% along c, a contrast of 13 points.", "The absorption of a small sphere of it in water has no strong, clear peak between 0.5 and 5 eV, but rises to 76 μm² per μm³ by 5 eV. The sphere's plasmon needs ε₁ near −3.5 and a small ε₂.", "From 3.37 eV to 4.23 eV, ε₁ is negative for one polarisation and positive for another, and that is the widest of several such stretches. But to count as hyperbolic it has to be larger in size than ε₂ in both, and no such range is 0.05 eV wide. Within that stretch it comes nearest at 4.04 eV, where ε is 1.3 + 7.2i across c and −2.3 + 4.8i along c.", "The remaining notes are on the crystal's structure and ground state.", "Learned potentials relaxed some other structures of this formula and put them higher, and DFT didn't calculate them, so one may still be lower."]}, "run_times": {"this_property": ["r²SCAN single point with independent-particle optics (6 atoms, 600 k-points, 94 bands, k·p interpolation between the k-points): 52 s on 4 vCPUs (AMD EPYC)."]}}